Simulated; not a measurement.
{"formula": "TaPtGa", "space_group": "F-43m", "property": "point defect", "of": {"defect": "interstitial H"}, "method": {"name": "r²SCAN supercell at one k-point, searched from several starting structures in PBEsol, corrected for its size, and set against HSE06's band edges", "program": "VASP 6.6.1, with our DFT code for the band edges and the permittivity, and pydefect 0.10.1 for the correction", "known_error": "Hydrogen's levels were 0.07 eV from measured ones on average in eight semiconductors; formation energies were 0.5 eV off for Schottky and Frenkel pairs, nearly all in halides, and a like calculation of neutral oxygen vacancies was 0.8 eV off."}, "notes": ["Charges from +1 to −1 were calculated, in a supercell of 48 atoms whose images lie 10.4 Å apart. There, at one mean-value k-point, away from Γ, VASP relaxed twelve defect structures with PBEsol, and then, with r²SCAN, the best at each charge that the defect held. A relaxation stops, often at its first step in the second functional, once it is predicted to gain under 4 meV more in the first or 8 meV in the second, and that gain is counted. One that runs out of steps may have up to 50 meV left. The size correction (after Kumagai and Oba) uses a static permittivity of 24.", "H₂ is taken as no richer than at 1000 K and 1 bar, and all else is at 0 K.", "Only its likeliest places were calculated, so a lower one may have been missed. Only the nearest neighbours are listed, so longer bonds may be left out.", "The remaining notes are on the crystal's structure and ground state.", "In an intermetallic compound, boride, carbide or silicide of a transition metal, the gap in r²SCAN can be too wide as well as too narrow.", "With spin–orbit coupling a gap in r²SCAN is usually too narrow, so it needn't be nearer the real one than the gap without."], "structure": {"cell": {"a": 6.018}, "sites": [["Ta", "4a", 0, 0, 0], ["Pt", "4c", 0.25, 0.25, 0.25], ["Ga", "4b", 0.5, 0.5, 0.5]], "relaxed_in": "r²SCAN", "starting_structure": "a calculated one from the Open Quantum Materials Database"}, "values": {"host_band_gap_eV": 1.63, "stable_charges": [1, -1], "transition_levels": [{"charges": "+1/-1", "above_valence_band_eV": 1.18, "below_conduction_band_eV": 0.45}], "formation_energy_with_fermi_level_at_valence_band_top_eV": {"+1": 0.72, "0": 2.19, "-1": 3.08}, "formation_energy_with_fermi_level_in_mid_gap_eV": 1.53, "growth_for_these_energies": {"favours_the_defect": "most", "chemical_potentials_from_elements_at_0_K_eV": {"H": -0.71}, "in_equilibrium_with": ["H₂ gas at 1000 K and 1 bar"]}, "capture_of_a_carrier": {"charge_before": -1, "captures": "hole", "zero_phonon_line_eV": 0.89, "relaxation_energy_eV": 0.12, "mean_phonon_energy_meV": 24, "huang_rhys_factor": 4.9, "classical_barrier_to_nonradiative_capture_eV": 1.25, "emission_peak_if_radiative_eV": 0.77, "emission_width_at_300_K_eV": 0.19}}, "ground_state": {"method": "r²SCAN", "program": "our DFT code", "energy_above_hull_meV_per_atom": 0, "magnetic_order": "none"}, "notes_on_the_results": {"notes": ["Aligned by the mean electrostatic potential, HSE06's valence-band top lies 0.21 eV below r²SCAN's, and its conduction-band bottom 0.16 eV above r²SCAN's, whose gap is 1.26 eV with the supercell's settings. These values leave out spin–orbit coupling, which narrows the ground state's gap by 0.16 eV. Unless it is said below, a deep level stays put while those edges move, so its depth changes by that edge's shift.", "The level (+1/−1) takes more than one electron at once (negative U), and there the charge 0 lies 0.29 eV higher.", "At a charge of +1, it has 1 Pt at 1.65 Å. At a charge of −1, it has 1 Ta at 1.84 Å.", "At a charge of −1 the defect can capture a hole from the valence-band top, which frees 0.89 eV. The atoms then move, by 2.0 amu^½ Å in mass-weighted distance, and give 0.12 eV to phonons, so the emission peaks at 0.77 eV. Of that relaxation, 0.02 eV is the correction for the cell's size, mostly for the ions' polarisation beyond it. The motion and its forces are only those within the cell. By the forces that set off that motion, the phonons' mean energy is 24 meV, and so the Huang–Rhys factor is 4.9. That makes the band 0.13 eV wide at half its height in the cold, and 0.19 eV at 300 K. The two states' parabolas cross 1.3 eV up, which is the classical barrier to capture without light. Any error in HSE06's gap passes into these energies. This capture is at the level (0/−1), 0.89 eV above the valence-band top and 0.74 eV below the conduction-band bottom. That isn't among the levels above, since the state at a charge of 0 misses being stable by 0.29 eV where it comes nearest. In that state, with one unpaired electron and 46% of the atoms' spin on one H, five Ta and one Pt, it has 1 Ta at 1.82 Å. Stiff modes rule the phonons' mean energy, so the Huang–Rhys factor is a lower bound. In our tests in GaN, this method's emission peaks were 0.15 to 0.9 eV too low."]}, "run_times": {"this_property": ["Our DFT code, r²SCAN single point (3 atoms, 6×6×6 k-mesh): 5 s on 4 vCPUs (Intel Xeon).", "Our DFT code, HSE06 single point with band energies (3 atoms, 7×7×7 k-mesh, bands at 3 k-points): 15 s on 16 vCPUs (AMD EPYC).", "Our DFT code, r²SCAN single point with band energies (3 atoms, 7×7×7 k-mesh, bands at 4 k-points): 6 s on 4 vCPUs (Intel Xeon).", "Our DFT code, r²SCAN DFPT Γ-point phonons, permittivity and Born charges with their ground state (3 atoms, 432 k-points, 1,024-point k-mesh for the density and further k-points of its own for the field's response): 24 s on 4 vCPUs (AMD EPYC).", "pydefect, finite-size charge corrections, 13 runs: 2 to 3 s each on 4 vCPUs, summing to 29 s.", "Its runs, timed or not, include those on the perfect crystal, and any on an element, but not those behind its hull of competing phases."]}}